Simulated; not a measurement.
{"formula": "C5H5NO3S", "space_group": "P2_1/c", "property": "Bader charges", "method": {"name": "r²SCAN+rVV10, with Bader's analysis of the density", "program": "our DFT code", "known_error": "In our tests on over 100 crystals, our DFT code's and VASP's mean charges of an element differed by 0.01 e in the median, and by about 0.3 e at most, in perchlorates, where our DFT code's match a calculation with all the electrons."}, "notes": ["Sites are numbered by element in the order of the structure's list, and are given only where an element's atoms differ by 0.05 e or more.", "A Bader charge is not an oxidation state: in a salt it's usually smaller, and in an alloy it also counts how the atoms share the space.", "Our own script averages the atoms' charges, and gives any maximum of the density on a bond between two like atoms of a non-metal or metalloid to those atoms.", "The remaining notes are on the crystal's structure and ground state.", "In a crystal of molecules, the gap in r²SCAN+rVV10 was typically 35 to 45% narrower than by G₀W₀ in our tests."], "structure": {"cell": {"a": 5.187, "b": 15.159, "c": 7.742, "beta": 112}, "sites": [["C", "4e", 0.0746, 0.1241, 0.4239], ["C", "4e", 0.1709, 0.6655, 0.186], ["C", "4e", 0.1556, 0.0861, 0.1508], ["C", "4e", 0.2464, 0.6659, 0.3761], ["C", "4e", 0.2424, 0.0847, 0.3423], ["H", "4e", 0.1366, 0.6263, 0.5954], ["H", "4e", 0.3058, 0.6966, 0.1266], ["H", "4e", 0.272, 0.0559, 0.0758], ["H", "4e", 0.4339, 0.6966, 0.4714], ["H", "4e", 0.4375, 0.0537, 0.4238], ["O", "4e", 0.0985, 0.6226, 0.8073], ["O", "4e", 0.3131, 0.2102, 0.7272], ["O", "4e", 0.3449, 0.0493, 0.7461], ["N", "4e", 0.0841, 0.6256, 0.4519], ["S", "4e", 0.1703, 0.1259, 0.6706]], "relaxed_in": "r²SCAN+rVV10", "starting_structure": "a measured one from the Crystallography Open Database"}, "values": {"mean_charges_e": {"C": 0.19, "H": 0.23, "O": -1.4, "N": -1.37, "S": 3.46}, "charges_of_unlike_sites_e": {"C1": -0.16, "C2": 0.06, "C3": 0.5, "C4": 0.5, "C5": 0.07, "H1": 0.55, "H2": 0.13, "H3": 0.15, "H4": 0.17, "H5": 0.14}, "mean_basin_volumes_Å3": {"C": 9.8, "H": 4.4, "O": 17.3, "N": 13.2, "S": 5.0}}, "ground_state": {"method": "r²SCAN+rVV10", "program": "our DFT code", "energy_above_hull_meV_per_atom": 229, "magnetic_order": "none"}, "notes_on_the_results": {"notes": ["The remaining notes are on the crystal's structure and ground state.", "Its volume ends 8% smaller than in the measured structure from which it began. The calculation leaves out thermal and zero-point expansion."]}, "run_times": {"this_property": ["Our DFT code, r²SCAN+rVV10 single point with Bader charges (60 atoms, 72 k-points): 55 s on 16 vCPUs (Intel Xeon)."]}}